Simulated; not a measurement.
{"formula": "GaTeCl", "space_group": "Pnnm", "property": "band gap", "method": {"name": "HSE06, without phonons or spin–orbit coupling, but for the values that name the coupling", "program": "dft", "known_error": "In our tests on 150 semiconductors to which it gave 1 to 4 eV, HSE06 missed the measured gap by 0.3 eV on average, and was up to about 1 eV too narrow in ionic ones."}, "notes": ["HSE06's band edges were sought on its k-mesh, at points where the ground state's bands lie at or near their edges, and where its own levels pointed to a narrower gap. So a place that symmetry doesn't fix is usually taken from those bands, and is only rough.", "The change that spin–orbit coupling makes to the gap is from HSE06 made self-consistent with it.", "In our tests on 16 gaps under 4 eV, HSE06 with the coupling was 0.2 eV narrower than measured on average, and it can be 1 eV narrower in an ionic crystal.", "Coordinates of k are in the reciprocal axes of the conventional cell."], "caution": "The crystal's structure or ground state is in some doubt; see the notes after the results.", "values": {"band_gap_eV": 3.03, "gap_type": "indirect", "valence_top_at": "Γ", "conduction_bottom_at": "near k = (0.33, 0, 0)", "least_direct_gap_eV": 3.16, "least_direct_gap_at": "Γ", "band_gap_with_spin_orbit_eV": 2.85, "least_direct_gap_with_spin_orbit_eV": 2.89}, "structure": {"cell": {"a": 5.847, "b": 14.401, "c": 4.086}, "sites": [["Ga", "4g", 0.0168, 0.1875, 0], ["Te", "4g", 0.2417, 0.3455, 0], ["Cl", "4g", 0.2622, 0.0727, 0]], "relaxed_in": "r²SCAN+rVV10", "starting_structure": "a measured one from the Crystallography Open Database"}, "ground_state": {"method": "r²SCAN+rVV10", "program": "dft", "energy_above_hull_meV_per_atom": 0, "band_gap_eV": 2.53, "band_gap_with_spin_orbit_eV": 2.37, "magnetic_order": "none"}, "notes_on_the_results": {"notes": ["The remaining notes are on the crystal's structure and ground state.", "Learned potentials relaxed some other structures of this formula and put them higher, and DFT didn't calculate them, so one may still be lower."]}, "run_times": {"this_property": ["HSE06 single point with band energies (12 atoms, 24 k-points, bands at 6 k-points): 27 s on 16 vCPUs (AMD EPYC).", "HSE06 single point (12 atoms, 12 k-points): 8 s on 16 vCPUs (AMD EPYC).", "HSE06+SOC single point (12 atoms, 12 k-points): 76 s on 16 vCPUs (AMD EPYC).", "Together these used 30 vCPU-minutes."]}}